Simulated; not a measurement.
{"formula": "Rb3LaNp2O9", "space_group": "P-3m1", "property": "band gap", "method": {"name": "HSE06, without phonons or spin–orbit coupling", "program": "dft", "known_error": "We have no test on such magnets, and in our tests on four magnetic dioxides of actinides HSE06 missed the measured gap by 0.3 eV on average."}, "notes": ["Spin–orbit coupling, which is left out, splits a partly filled f shell, and may change this gap markedly.", "The remaining notes are on the crystal's structure and ground state.", "A partly filled 5f shell has several states in r²SCAN, and a calculation can end in one that is up to 0.1 eV per atom above the lowest, with another gap and another ranking of the magnetic orders.", "The ground state's moments on neptunium are the spins alone, without the orbital moments that spin–orbit coupling brings. The real moments on neptunium, and their order, may be quite different, or they may vanish.", "r²SCAN puts the filled 5f levels of neptunium too high and the empty ones too low, so the real gap may be much wider than r²SCAN's, as it was by 1.5 to 2 eV in our tests of three dioxides.", "r²SCAN can choose the wrong magnetic order, or give one to a crystal that really has none."], "structure": {"cell": {"a": 6.183, "c": 7.593}, "sites": [["Rb", "1a", 0, 0, 0], ["Rb", "2d", "1/3", "2/3", 0.3355], ["La", "1b", 0, 0, 0.5], ["Np", "2d", "1/3", "2/3", 0.841], ["O", "3e", 0.5, 0, 0], ["O", "6i", 0.1804, 0.8196, 0.6875]], "relaxed_in": "r²SCAN", "starting_structure": "a calculated one from the Alexandria database"}, "values": {"band_gap_eV": 3.66, "gap_type": "direct", "valence_top_at": "Γ", "conduction_bottom_at": "Γ", "least_direct_gap_eV": 3.66, "band_gap_with_spin_orbit_eV": null}, "ground_state": {"method": "r²SCAN", "program": "dft", "energy_above_hull_meV_per_atom": 22, "band_gap_eV": 2.02, "band_gap_with_spin_orbit_eV": 1.72, "magnetic_order": "antiferromagnetic"}, "notes_on_the_results": {"notes": ["HSE06 with spin–orbit coupling isn't set up here for magnets. The change that the coupling makes in r²SCAN would leave a gap of 3.35 eV, but what it does to this partly filled shell there needn't hold in HSE06."]}, "run_times": {"this_property": ["HSE06 single point with band energies, 2 runs (15 atoms, 36 k-points, bands at 3 k-points, spin-polarised): 1.7 to 3.1 min each on 16 vCPUs.", "PBEsol+U single point, 2 runs (15 atoms, 18 k-points, spin-polarised): 26 to 44 s each on 4 vCPUs (Intel Xeon).", "PBEsol+U search for the lowest filling of the orbitals (15 atoms, 18 k-points, spin-polarised, light settings): 86 s on 4 vCPUs (Intel Xeon).", "Together these used 88 vCPU-minutes."]}}